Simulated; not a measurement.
{"formula": "ErGa6", "space_group": "P4/nbm", "property": "electron–phonon coupling and superconductivity", "method": {"name": "Harmonic phonons and their coupling to the electrons by linear response in r²SCAN, without spin–orbit coupling, and then the isotropic Eliashberg equations, with an assumed μ* of 0.13, the conventional value (arXiv:cond-mat/9604124), which we take at the phonons' root mean square energy", "program": "our DFT code", "known_error": "In our tests on 39 superconductors it gave 0.3 to 5.5 times the measured transition temperature, and typically 1.3 times, on 20 its λ was typically 1.5 times the value inferred from experiment, and a few metals that hardly superconduct, or don't, got transitions of up to 12 K, but no crystal in those tests has 4f moments."}, "notes": ["The mesh of phonons stands for a supercell 11 Å wide. The electrons' smearing of 0.4 eV, with which the phonons were calculated, can hide a weak charge-density wave. For the sums over the Fermi surface, the phonons and their coupling were interpolated onto a much denser mesh.", "The 4f moments of Er, which would break the pairs and could remove any transition, are left out.", "Our own script gets the gap at 0 K, which is Δ and not 2Δ, from the isotropic transition by Mitrović's fit, the coherence length from that gap, and the penetration depth from λ and the plasma energy, as means over directions for a crystal without defects.", "The remaining notes are on the crystal's structure and ground state.", "Er is calculated as trivalent, with its 4f electrons held in the core, so their moment and levels are left out. Its PAW file is pslibrary's, regenerated with an added f projector that was set by agreement with VASP."], "values": {"electron_phonon_coupling_lambda": 0.58, "lambda_by_the_element_that_moves": {"Er": 0.08, "Ga": 0.49}, "three_lowest_branches_share_of_lambda_percent": 28, "most_strongly_coupled_share_of_the_zone_that_gives_half_of_lambda_percent": 39, "superconducting_temperature_without_4f_moments_K": 1.1, "superconducting_temperature_at_other_mu_star_without_4f_moments_K": {"0.10": 1.7, "0.16": 0.69}, "superconducting_temperature_anisotropic_without_4f_moments_K": 2.1, "superconducting_temperature_by_mcmillans_formula_without_4f_moments_K": 1.3, "superconducting_temperature_by_allen_and_dynes_formula_without_4f_moments_K": 1.3, "superconducting_gap_without_4f_moments_meV": 0.17, "gap_spread_without_4f_moments_percent": 150, "london_penetration_depth_without_4f_moments_nm": 52, "coherence_length_without_4f_moments_nm": 780, "sommerfeld_coefficient_with_phonon_enhancement_mJ_per_K2_per_mol_of_formula_units": 4.1, "states_of_both_spins_at_fermi_level_per_eV_per_atom": 0.16, "plasma_energy_eV": 4.8, "root_mean_square_fermi_speed_1e6_m_per_s": 1.01, "coupling_weighted_logarithmic_mean_phonon_energy_meV": 8.1, "coupling_weighted_root_mean_square_phonon_energy_meV": 11, "lambda_times_mean_square_phonon_energy_meV2": 74, "phonon_energy_below_which_half_of_lambda_lies_meV": 8.1, "highest_phonon_energy_meV": 33}, "structure": {"origin_choice": 2, "cell": {"a": 5.9, "c": 7.463}, "sites": [["Er", "2c", 0.75, 0.25, 0], ["Ga", "4g", 0.25, 0.25, 0.1619], ["Ga", "8m", 0.071, 0.929, 0.3517]], "relaxed_in": "r²SCAN", "starting_structure": "a calculated one from the Materials Project"}, "ground_state": {"method": "r²SCAN", "program": "our DFT code", "energy_above_hull_meV_per_atom": 0, "magnetic_order_without_4f_moments": "none"}, "notes_on_the_results": {"notes": ["The anisotropic transition temperature is from equations that let the gap vary over the Fermi surface, and follow the density of states away from the Fermi level. At a quarter of that temperature, the middle 90% of the states at the Fermi level have gaps of 0.09 to 0.44 meV, a spread of 149% of their mean.", "With an eighth of the points on the mesh for the Fermi surface, λ comes out within 1%, and the transition within 0.1 K. The full mesh's density of states is within 3% of the converged one. The phonons' own mesh wasn't refined. At q = (0, 0, 0.5), q = (0.5, 0, 0) and q = (0.5, 0.5, 0.5) in the reciprocal axes of the cell that is given, where a distortion would double the primitive cell, the phonons are merely interpolated, so an instability there could be missed."]}, "run_times": {"this_property": ["Our DFT code, r²SCAN single point, 2 runs (14 atoms): 10 s (36 k-points) and 33 s (360 k-points) on 4 vCPUs (Intel Xeon).", "Our DFT code, r²SCAN relaxation (14 atoms, 150 k-points, 2 steps): 4 s on 16 vCPUs (AMD EPYC).", "Our DFT code, r²SCAN DFPT electron–phonon coupling with its ground state, Boltzmann resistivity and Eliashberg equations (14 atoms, 108 k-points, 4-point q-mesh, 2,048-point fine k- and q-mesh): 46 min on 60 vCPUs (Intel Xeon).", "Together these used 46 vCPU-hours."]}}